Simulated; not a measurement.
{"formula": "AlTiO3", "space_group": "P1", "property": "magnetic ordering temperature, exchange couplings and magnons", "method": {"name": "r²SCAN+U (U = 1.4 eV on Ti) fit to collinear orders' energies, with a classical Monte Carlo", "program": "The DFT code and UppASD 6.0.2", "known_error": "On oxides and fluorides with a U it was mostly too low, and came within a quarter of the measured ordering temperature for 7 of 9 in our first test but only 1 of 11 in a second, where it gave 0.1 to 2 times the measured one, and it was far too high for a ferromagnetic iodide."}, "notes": ["The couplings are from the energies of collinear orders, with the relaxed crystal held. 24 runs were made, in cells of up to 40 atoms. The k-meshes have 30 to 60 points.", "The magnons are from linear spin-wave theory without anisotropy.", "The Curie–Weiss temperature is much rougher than an ordering temperature, and can have the wrong sign where couplings compete.", "A coupling's neighbours are the number of such pairs that an atom of its first site has, on average.", "With the same couplings, quantum spins S would have mean-field and Curie–Weiss temperatures (S + 1)/S times as large as these classical ones.", "With a U the couplings and magnons may still be too strong. Classical spins order too low, which can hide that in the temperature.", "An element's sites are numbered as they come in the structure.", "The remaining notes are on the crystal's structure and ground state.", "The crystal's structure is within 0.1 Å of space group P-1.", "r²SCAN+U can choose the wrong magnetic order, or give one to a crystal that really has none.", "A U can give moments to a compound with one d electron that really has none, as it does the metal SrVO₃, and VO₂, whose ions really pair.", "With a U, an order of the d orbitals can distort a crystal far more than it really does."], "caution": "Some of these results are doubtful; see the notes after them.", "structure": {"cell": {"a": 4.926, "b": 4.933, "c": 5.328, "alpha": 63.46, "beta": 63.83, "gamma": 60.2}, "sites": [["Al", "1a", 0, 0, 0], ["Al", "1a", 0.3038, 0.3044, 0.0909], ["Ti", "1a", 0.5147, 0.5011, 0.4851], ["Ti", "1a", 0.7854, 0.8113, 0.6061], ["O", "1a", 0.1069, 0.7061, 0.8117], ["O", "1a", 0.2078, 0.5893, 0.2889], ["O", "1a", 0.3817, 0.0916, 0.8098], ["O", "1a", 0.6009, 0.9258, 0.2712], ["O", "1a", 0.7113, 0.3762, 0.8073], ["O", "1a", 0.9366, 0.199, 0.2771]], "relaxed_in": "r²SCAN+U (U = 1.4 eV on Ti)", "starting_structure": "a calculated one from the Alexandria database"}, "values": {"neel_temperature_K": 25, "mean_field_temperature_K": 131, "curie_weiss_temperature_K": 123, "model_keeps_the_order": true, "magnon_bandwidth_meV": 145, "fastest_magnon_speed_km_per_s": 3.9, "slowest_magnon_speed_km_per_s": 0.53, "mean_spins_with_what_they_induce_μB": {"Ti2": 1.0, "Ti1": 1.0}, "chief_couplings": [{"pair": "Ti2–Ti1", "distance_Å": 2.84, "neighbours": 1, "spins": "parallel", "J_meV": 19.4}, {"pair": "Ti2–Ti1", "distance_Å": 2.86, "neighbours": 1, "spins": "parallel", "J_meV": 16.4}, {"pair": "Ti2–Ti1", "distance_Å": 3.01, "neighbours": 1, "spins": "opposed", "J_meV": 1.2}, {"pair": "Ti2–Ti2", "distance_Å": 4.93, "neighbours": 4, "spins": "half opposed", "J_meV": -1.2}, {"pair": "Ti2–Ti2", "distance_Å": 5.41, "neighbours": 2, "spins": "opposed", "J_meV": -0.15}, {"pair": "Ti1–Ti1", "distance_Å": 4.94, "neighbours": 2, "spins": "parallel", "J_meV": -1.8}, {"pair": "Ti1–Ti1", "distance_Å": 4.94, "neighbours": 2, "spins": "opposed", "J_meV": -0.9}]}, "ground_state": {"method": "r²SCAN+U", "program": "dft", "energy_above_hull_meV_per_atom": 33, "magnetic_order": "antiferromagnetic"}, "notes_on_the_results": {"notes": ["They are fitted to E = −Σ J e·e over pairs of unit vectors, so a positive J favours parallel spins. There are 16 couplings, out to 5.4 Å, which take in those of longer bonds. Of the couplings, 8 are too small to tell from none, and taken as none. The fit misses the energies by 0.12 meV per spin, where those energies span 38 meV per spin.", "All of one atom's couplings add up to: Ti2 +34.9, Ti1 +32.7 meV. In such a sum each counts as positive where it favours this order. In the model, parallel spins lie 1.0 meV per spin above this order, with the structure held.", "In the model this order is stable against every small turn, so no spiral, canting or other order lies lower.", "In one direction its order has next to no stiffness, since its layers or chains are hardly coupled or since couplings cancel, and a lone layer or chain of such spins never quite orders. So the Monte Carlo's figure is only an estimate: the temperature at which the order spreads across the finite sample that was simulated, or across one of its layers. Whether and where the real crystal orders would depend on its anisotropy and on quantum fluctuations, which are left out.", "The remaining notes are on the crystal's structure and ground state.", "The crystal's relaxation began in space group R-3 with 10 atoms in the primitive cell, and didn't keep that symmetry."]}, "run_times": {"this_property": ["r²SCAN+U single point, 24 runs (spin-polarised): from 9 s (20 atoms, 60 k-points) to 36 s (40 atoms, 36 k-points) on 16 vCPUs (AMD EPYC), summing to 10 min.", "UppASD, classical Heisenberg Monte Carlo temperature scan with the model's ground state and spin waves (4 spins and 16 couplings per cell, supercells of some thousands of spins): 29 s on 16 vCPUs (AMD EPYC).", "Together these used 2.8 vCPU-hours."]}}